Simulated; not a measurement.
{"formula": "Sn4Te3S", "space_group": "Pmn2_1", "property": "electric field gradients and quadrupole couplings", "method": {"name": "r²SCAN+rVV10", "program": "dft", "known_error": "In our tests on 74 crystals, 83 quadrupole couplings of various elements lay typically 10% from the measured ones, and within 25% four times in five, though small ones can be far off."}, "notes": ["The gradients are for atoms at rest. Vzz is the tensor's principal value of largest size. A coupling is the size of eQVzz/h, for the isotope's tabulated quadrupole moment Q (Stone, IAEA, INDC(NDS)-0833, 2021). A site's number counts its element's sites in the structure's order.", "Spin–orbit coupling is left out, which can move the gradients at and beside Sn and Te. In our tests it moved some heavy elements' by next to nothing, and Bi's in Bi₂Se₃ by over half.", "The remaining notes are on the crystal's structure and ground state.", "The ground state's two gaps alone don't show whether spin–orbit coupling has inverted the bands."], "caution": "The crystal's structure or ground state is in some doubt; see the notes after the results.", "structure": {"cell": {"a": 12.424, "b": 6.296, "c": 6.294}, "sites": [["Sn", "2a", 0, 0.2056, 0], ["Sn", "2a", 0, 0.7651, 0.4508], ["Sn", "4b", 0.2412, 0.7493, 0.9994], ["Te", "2a", 0, 0.2493, 0.5093], ["Te", "4b", 0.2498, 0.7504, 0.507], ["S", "2a", 0, 0.7854, 0.03]], "relaxed_in": "r²SCAN+rVV10", "starting_structure": "a calculated one from the Alexandria database"}, "values": {"sites": {"Sn1": {"Vzz_1e21_V_per_m2": 1.59, "asymmetry": 0.14}, "Sn2": {"Vzz_1e21_V_per_m2": 2.31, "asymmetry": 0.49}, "Sn3": {"Vzz_1e21_V_per_m2": 5.55, "asymmetry": 0.04}, "Te1": {"Vzz_1e21_V_per_m2": 1.19, "asymmetry": 0.13}, "Te2": {"Vzz_1e21_V_per_m2": -2.94, "asymmetry": 0.54}, "S": {"Vzz_1e21_V_per_m2": 1.77, "asymmetry": 0.37, "Vzz_axis": "at 40° to its shortest bond (to Sn)", "isotope": "33S", "quadrupole_coupling_size_MHz": 2.98, "highest_NQR_line_MHz": 1.52}}}, "ground_state": {"method": "r²SCAN+rVV10", "program": "dft", "energy_above_hull_meV_per_atom": 48, "magnetic_order": "none"}, "notes_on_the_results": {"notes": ["By Löwdin's projections, S's p orbital along the axis of Vzz holds 1.48 electrons, and the two across it 1.56 each on average. These counts move charge from anions to cations, so they compare only between sites with like neighbours, and to about 0.03 electron. In our tests an imbalance of under 0.2 electron followed the gradient poorly.", "The remaining notes are on the crystal's structure and ground state.", "Another structure of this formula, one from Alexandria in space group R-3m, lies 10 meV per atom below the crystal.", "In r²SCAN+rVV10, a gap as narrow as this crystal's is often half the real one, or less."]}, "run_times": {"this_property": ["r²SCAN+rVV10 single point with electric field gradients (16 atoms, 72 k-points): 62 s on 4 vCPUs (AMD EPYC).", "r²SCAN+rVV10 single point (16 atoms, 72 k-points): 88 s on 4 vCPUs (AMD EPYC).", "Together these used 10 vCPU-minutes."]}}